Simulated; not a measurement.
{"formula": "La4RhAl12", "space_group": "Im-3m", "property": "optical response and colour of a metal", "method": {"name": "r²SCAN", "program": "dft", "known_error": "In our tests on 21 metals, its reflectance near 633 nm missed the measured one by 4 percentage points in the median, but by 19 to 28 in copper, TiN and AuAl₂, and in an earlier test by 38 in VN."}, "notes": ["The spectrum is that of independent particles, without local fields or spin–orbit coupling. The free electrons' damping isn't calculated, but taken as 0.1 eV. The transitions between bands are smeared by 0.1 eV, and their lifetimes, which would smooth peaks and dips, are left out.", "A reflectance is a flat surface's at normal incidence, and the colour is that of its mirror reflection in daylight. They and ε are means over polarisations. The film is free-standing and has that mean ε, and the sunlight is AM1.5G. The sphere is far smaller than the wavelength, and a value for a range is a mean over photon energy. The dip is the lowest clear local minimum from 390 to 750 nm, and its place is only rough.", "r²SCAN misplaces the f levels of La, so the transitions from or to them are unreliable.", "The lowest plasmon is taken as the first energy at which ε₁ rises through zero with an ε₂ under 2, or under 5 if that zero is sharp. The strongest peak of energy loss can lie far higher. Over 8 eV ε₁ often grazes zero, so the plasmon can be many eV wide, and another zero could have counted. Its energy hasn't been tested against measurement."], "values": {"unscreened_plasma_energy_of_free_electrons_eV": 3.35, "lowest_plasmon_eV": 14.09, "interband_onset_eV": null, "reflectance_percent": {"450 nm": 57, "550 nm": 60, "633 nm": 59, "650 nm": 59}, "permittivity_at_633_nm": {"ε1": -0.55, "ε2": 27}, "dip_in_reflectance": {"wavelength_nm": 480, "reflectance_percent": 57}, "interband_ε2": {"0.5 eV": 68, "0.75 eV": 39, "1 eV": 44, "1.25 eV": 34, "1.5 eV": 28, "2 eV": 27, "3 eV": 18, "5 eV": 8.0}, "plasmonic_quality_−ε1/ε2_at_633_nm": 0.02, "colour_CIELAB": {"L*": 81, "a*": -1, "b*": 2, "C*": 2}, "sunlight_absorbed_by_an_opaque_piece_percent": 39, "daylight_through_a_10_nm_film_percent": 17, "absorption_of_a_small_sphere_in_water_um2_per_um3": {"400 to 700 nm": 12, "700 to 1350 nm": 4.3}, "mean_interband_ε2_from_800_to_2500_nm": 40}, "structure": {"cell": {"a": 8.913}, "sites": [["La", "8c", 0.25, 0.25, 0.25], ["Rh", "2a", 0, 0, 0], ["Al", "12d", 0.25, 0, 0.5], ["Al", "12e", 0.2855, 0, 0]], "relaxed_in": "r²SCAN", "starting_structure": "a guess, made by putting other elements into a known structure and scaling its cell"}, "ground_state": {"method": "r²SCAN", "program": "dft", "energy_above_hull_meV_per_atom": 84, "magnetic_order": "none"}, "notes_on_the_results": {"notes": ["The mean ε₁ first rises through zero at 0.76 eV, but with an ε₂ of 41 that is too damped to count as a plasmon. The lowest zero that is sharp, or has little loss, is the plasmon at 14.09 eV.", "Up to 8 eV, the mean ε₂ of the transitions between bands has a local peak of 9.3 at 5.6 eV. It is already over 1 at 0.3 eV, the lowest energy that is looked at, so no onset is given. A clear window, in which it stays under 1 just above the plasmon, is looked for only where the plasmon lies under 5 eV.", "The absorption of a small sphere of it in water has no strong, clear peak between 0.5 and 5 eV, but rises to 64 μm² per μm³ by 5 eV. The sphere's plasmon needs ε₁ near −3.5 and a small ε₂."]}, "run_times": {"this_property": ["r²SCAN single point with independent-particle optics (17 atoms, 6×6×6 k-mesh, 204 bands, k·p interpolation between the k-points): 78 s on 4 vCPUs (AMD EPYC)."]}}